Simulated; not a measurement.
{"formula": "Hf3Ni4Bi4", "space_group": "I-42m", "property": "point defect", "of": {"defect": "interstitial H"}, "method": {"name": "HSE06 supercell at one k-point, with the atoms held where r²SCAN left them after a search in PBEsol, and corrected for its size", "program": "VASP 6.6.1, with our DFT code for the band gap and the permittivities, and pydefect 0.10.1 for the correction", "known_error": "Hydrogen's levels were 0.09 eV from measured ones on average in eight semiconductors."}, "notes": ["Charges from +1 to −1 were calculated, in a supercell of 55 atoms whose images lie 11.5 Å apart. There, at one mean-value k-point, away from Γ, VASP relaxed 15 defect structures with PBEsol, and then, with r²SCAN, the best at each charge that the defect held. A relaxation stops, often at its first step in the second functional, once it is predicted to gain under 4 meV more in the first or 8 meV in the second, and that gain is counted. One that runs out of steps may have up to 50 meV left. The size correction (after Kumagai and Oba) uses a static permittivity of 24 to 25 by axis.", "VASP then ran HSE06 on three of the defect's structures and on the perfect cell, with the atoms held. Those are the states that were stable in r²SCAN or might become so, and the hybrid hasn't tested any other charge. The valence-band top is the perfect cell's highest level, moved by r²SCAN's step from its k-point to the true top, and the gap of 0.6 eV is HSE06's by our DFT code. These values leave out spin–orbit coupling, which hardly changes the ground state's gap.", "This method can miss carriers that trap themselves on low-spin Co in its oxides, so it may miss one on Ni here, and a shallow level may in truth be deep.", "Only its likeliest places were calculated, so a lower one may have been missed. Only the nearest neighbours are listed, so longer bonds may be left out.", "A shallow level's depth isn't the hybrid's own, since the model takes its mass and permittivity from the study in r²SCAN.", "The remaining notes are on the crystal's structure and ground state.", "Without spin–orbit coupling, the gap in r²SCAN of a compound of Pb, Bi or Po can be far wider than the real one, as it is in PbTe and Bi₂Te₃."], "caution": "Some of these results are doubtful; see the notes after them.", "structure": {"cell": {"a": 6.18, "c": 12.161}, "sites": [["Hf", "2a", 0, 0, 0], ["Hf", "4d", 0, 0.5, 0.25], ["Ni", "8i", 0.2339, 0.2339, 0.1305], ["Bi", "4c", 0, 0.5, 0], ["Bi", "4e", 0, 0, 0.2686]], "relaxed_in": "r²SCAN", "starting_structure": "a calculated one from the Open Quantum Materials Database"}, "values": {"host_band_gap_eV": 0.56, "stable_charges": [1, 0], "transition_levels": [{"charges": "+1/0", "above_valence_band_eV": 0.56, "below_conduction_band_eV": 0.0, "kind": "shallow donor"}]}, "ground_state": {"method": "r²SCAN", "program": "our DFT code", "energy_above_hull_meV_per_atom": 0, "magnetic_order": "none"}, "notes_on_the_results": {"notes": ["As the Fermi level rises through the gap, the defect's charge goes from +1 to 0. (+1/0) is shallow: no deeper state of its electron was found, and a hydrogen-like model with a calculated band mass of 0.35 free-electron masses binds it by under 0.01 eV. No negative state was found to be stable in the gap (though the crossing (+1/−1) lies only 0.22 eV inside the conduction band).", "Counting from the valence-band top, the study from r²SCAN's energies, in the same gap, has (+1/0) shallow, under 0.01 eV from the conduction-band bottom by a hydrogen-like model.", "At a charge of +1, it has 1 Ni at 1.46 Å.", "In HSE06 some of the charge is in a band at a charge of 0, so that state is left out.", "These further numbers aren't settled. A state at a charge of 0 isn't counted, since some of the charge is in a band. If it is counted, then by HSE06's own states, at +1, 0 and −1, (+1/0) lies 0.23 eV inside the conduction band. The energy of so spread an electron depends on the cell. At its one k-point, the perfect crystal's lowest empty level lies 0.46 eV above the conduction-band bottom, and the electron gains up to 0.11 eV by exchange with itself."]}, "run_times": {"this_property": ["Our DFT code, r²SCAN single point (11 atoms, 36 k-points): 15 s on 4 vCPUs (Intel Xeon).", "Our DFT code, HSE06 single point with band energies (11 atoms, 75 k-points, bands at 8 k-points): 2.6 min on 16 vCPUs (AMD EPYC).", "Our DFT code, r²SCAN single point with band energies (11 atoms, 75 k-points, bands at 4 k-points): 20 s on 4 vCPUs (Intel Xeon).", "Our DFT code, r²SCAN DFPT Γ-point phonons, permittivity and Born charges with their ground state (11 atoms, 5×5×5 k-mesh, 7×7×7 k-mesh for the density and further k-points of its own for the field's response): 3.6 min on 16 vCPUs (Intel Xeon).", "pydefect, finite-size charge corrections, 17 runs: 2 s each on 4 vCPUs (AMD EPYC), summing to 34 s.", "Its runs, timed or not, include those on the perfect crystal, and the semilocal search for the defect's structures."]}}